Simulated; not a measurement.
{"formula": "Mg2Ir", "space_group": "Cmcm", "property": "plasma frequency and Fermi velocity", "method": {"name": "r²SCAN", "program": "The DFT code and BoltzTraP2 26.3.1", "known_error": "In our tests on 28 metals, its plasma frequencies missed the measured ones by 13% in the median and were mostly too high, most of all in the magnets Fe and FeSn, at 1.7 and 2.6 times the measured."}, "notes": ["BoltzTraP2 interpolated the bands from 375 irreducible k-points. The sums over the Fermi surface are at 300 K, without spin–orbit coupling. The plasma frequency is Drude's, unscreened. All electrons are taken to have one mean free path λ, which isn't calculated. Correlations that make electrons heavier are left out."], "structure": {"cell": {"a": 3.143, "b": 13.766, "c": 4.452}, "sites": [["Mg", "4c", 0, 0.0601, 0.25], ["Mg", "4c", 0, 0.7367, 0.25], ["Ir", "4c", 0, 0.3935, 0.25]], "relaxed_in": "r²SCAN", "starting_structure": "a calculated one from the Open Quantum Materials Database"}, "values": {"plasma_frequency_eV": 4.76, "rms_fermi_velocity_1e5_m_per_s": 7.21, "resistivity_times_mean_free_path_1e-16_ohm_m2": 16.4, "lowest_plasma_frequency_eV": 3.85, "highest_plasma_frequency_eV": 5.79, "resistivity_times_mean_free_path_along_best_axis_1e-16_ohm_m2": 11.4, "resistivity_times_mean_free_path_along_worst_axis_1e-16_ohm_m2": 22.5}, "ground_state": {"method": "r²SCAN", "program": "dft", "energy_above_hull_meV_per_atom": 20, "magnetic_order": "none"}, "notes_on_the_results": {"notes": ["The plasma frequency is 5.79 eV along c, 4.43 along b and 3.85 along a, with a root mean square of 4.76. On their own k-mesh, these sums have 0.27 states per eV and atom at the Fermi level.", "The resistivity times λ is 11.4 × 10⁻¹⁶ Ω m² along c, 19.5 along b and 22.5 along a, with a harmonic mean of 16.4."]}, "run_times": {"this_property": ["r²SCAN single point with band energies, 2 runs (6 atoms, 450 k-points): 13 s (bands at 156 k-points) and 15 s (bands at 320 k-points) on 4 vCPUs (AMD EPYC).", "r²SCAN single point with band energies (6 atoms, 450 k-points, bands at 375 k-points): 7 s on 16 vCPUs (AMD EPYC).", "BoltzTraP2, band interpolation and Boltzmann transport, 2 runs (6 atoms, 3 bands): 8 s (156 irreducible k-points) and 10 s (375 irreducible k-points) on 4 vCPUs (AMD EPYC).", "Together these used 4.9 vCPU-minutes."]}}